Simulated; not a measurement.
{"series": "C2H2* → CHC* + H* on CsCl-type RuSi(110)", "what_changes": "the layer that covers the face", "about": "These values are gathered from the members' own records, and the series may have further members that aren't given here. A pair of members is compared in the methods that have both. The methods disagree on it if two put it in opposite orders, each by more than any stated margin, and it's otherwise too close to tell if one is within that margin. Signs are counted likewise. A percentage is null where the mean size is within the margin. Agreement between methods doesn't show that they're right.", "quantities": [{"quantity": "the top above the free molecule, in eV", "methods_and_checks": ["Plane-wave PAW DFT. rev-vdW-DF2 made the structures and vibrations, from starts that learned potentials proposed, and r²SCAN+rVV10, optB88-vdW and RPBE are single points on those structures. optB88-vdW is close kin to rev-vdW-DF2, so their agreement shows little. RPBE has no dispersion, so it binds large fragments too weakly, to the slab and to each other. A star marks what is adsorbed. Energies are electronic, with no zero-point energy unless they say so. PET-MAD ran with D3 dispersion. A covered cell keeps its whole layer, and no barrier to getting through that is counted. Against 15 barriers of small molecules on Ru, Rh, Ir and NiAl, derived from measurements (three are those of functionals that match molecular beams, one of them RPBE), the mean absolute error was 0.41 eV (46% of the mean size) in rev-vdW-DF2, 0.50 (55%) in r²SCAN+rVV10, 0.35 (39%) in optB88-vdW and 0.16 (18%) in RPBE. On average rev-vdW-DF2 put the 7 from the gas 0.56 eV (77%) too low, the 5 splittings on the surface 0.29 eV (31%) too low and the 3 recombinations 0.28 eV (22%) too high. In rev-vdW-DF2, 29 differences between them of over 0.2 eV (0.87 on average) were 58% off, and 86% had the right sign. So rev-vdW-DF2 missed our pass mark (0.2 eV and 25%, with differences under 50% off and 85% right in sign). RPBE met it. Trends between faces are barely tested. No measured case had a halogen, a precursor or a large ligand, or was on Mo or a silicide. That check is of clean faces. Among spectators only two values were checked, water's binding among O on Ru and CO's barrier to burning among O on Rh (with 0.44 of a layer, against the measured 0.5), and the mean absolute error was 0.18 eV (20% of the mean size) in rev-vdW-DF2, 0.33 (37%) in r²SCAN+rVV10, 0.18 (21%) in optB88-vdW and 0.27 (30%) in RPBE. These are too few for a pass."], "members": [{"member": "none", "rev-vdW-DF2": -0.68, "r²SCAN+rVV10": -0.78, "optB88-vdW": -0.5, "RPBE": 0.16}, {"member": "SiCl*, 9 in the cell, or 9.3 a nm²", "note": "Its own record lists doubts. ", "r²SCAN+rVV10": 0.27, "optB88-vdW": 0.05, "RPBE": 0.83}, {"member": "Si*, 14 in the cell, or 14.4 a nm²", "note": "Its own record lists doubts.", "rev-vdW-DF2": -0.6, "r²SCAN+rVV10": -0.67, "optB88-vdW": -0.46, "RPBE": 0.23}]}]}